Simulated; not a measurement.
{"formula": "TiCoSb", "space_group": "F-43m", "property": "relaxed structure and ground state", "method": {"name": "AM05", "program": "VASP 6.6.1", "in_general": "The crystal is relaxed with density functional theory in VASP, a plane-wave PAW code, using AM05, a GGA functional, with spin. DFT starts from a learned potential's guess (PET-MAD or PET-OMat) where that lies near the starting structure, and from the starting structure too where the guess goes far. A few collinear magnetic orders are tried wherever a moment survives, and the relaxation keeps the starting symmetry unless such an order lowers it. All this is at 0 K, for perfectly ordered crystals, without zero-point energy, spin–orbit coupling, a Hubbard U or long-range dispersion forces. VASP gives the energies, forces and stresses, and our own optimiser moves the atoms and the cell, with the stress corrected for the finite cutoff."}, "values": {"volume_Å3_per_atom": 16.37, "density_g_per_cm3": 7.73, "formation_energy_eV_per_atom": -0.699, "band_gap_eV": 1.11, "least_direct_gap_eV": 1.8, "magnetic_order": "none"}, "structure": {"cell": {"a": 5.813}, "sites": [["Ti", "4a", 0, 0, 0], ["Co", "4c", 0.25, 0.25, 0.25], ["Sb", "4b", 0.5, 0.5, 0.5]], "relaxed_in": "AM05", "starting_structure": "a calculated one from the Materials Project", "before_relaxation": {"space_group": "F-43m", "cell": {"a": 5.857}, "sites": [["Ti", "4a", 0, 0, 0], ["Co", "4c", 0.25, 0.25, 0.25], ["Sb", "4b", 0.5, 0.5, 0.5]]}}, "notes_on_the_results": {"notes": ["Relaxed TiCoSb: space group F-43m, 3 atoms in the primitive cell, 16.37 Å³ per atom, 7.73 g/cm³", "Neighbours: Ti has 4 Co at 2.52 Å and 6 Sb at 2.91 Å. Co has 4 Ti at 2.52 Å and 4 Sb at 2.52 Å. Sb has 4 Co at 2.52 Å and 6 Ti at 2.91 Å.", "Formation energy: −0.699 eV per atom, from ω-Ti (space group P6/mmm; AM05 puts this form 16 meV per atom lower than hcp Ti), ferromagnetic hcp Co (space group P6_3/mmc) and rhombohedral Sb (space group R-3m).", "Magnetism: no moments survive from a start with parallel spins.", "Band gap (AM05): 1.11 eV, indirect, from Γ to X. The least direct gap is 1.80 eV, at a point near k = (0.21, 0.21, 0). Here k is in the reciprocal axes of the conventional cell."]}, "run_times": {"this_calculation": ["VASP, AM05 single point, 2 runs (3 atoms): 11 s (5×5×5 k-mesh, spin-polarised, light settings) and 15 s (432 k-points) on 16 vCPUs.", "The learned potential PET-OMat, finite-difference Hessian to precondition DFT's relaxation (3 atoms): 9 s on 4 vCPUs (AMD EPYC).", "VASP, AM05 relaxation (3 atoms, 5×5×5 k-mesh, 3 steps): 22 s on 16 vCPUs (Intel Xeon).", "VASP, AM05 single point with band energies (3 atoms, 6×6×6 k-mesh, bands at 79 k-points): 20 s on 16 vCPUs (Intel Xeon).", "Together these used 19 vCPU-minutes."]}}